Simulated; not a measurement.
{"formula": "TiTaO4", "space_group": "P2_1/c", "property": "infrared spectrum", "method": {"name": "r²SCAN+U (U = 1.4 eV on Ti), from the harmonic vibrations at Γ and the Born charges, with those charges from Berry phases, and with the electronic permittivity in HSE06", "program": "dft", "known_error": "In our tests of r²SCAN on 200 measured infrared and Raman lines of 41 crystals, half of the frequencies were within 1.6% and nine in ten within 7%, soft ones worst, but no intensity was compared with a measurement; none of those tests was on a magnet."}, "notes": ["In our tests HSE06's electronic permittivity was 5% below the measured one in MnO, and 7 to 25% below PBEsol+U's in four oxides.", "By symmetry, the optical modes are 6Ag + 6Bg, seen in Raman spectra alone; and 11Au + 10Bu, seen in infrared spectra alone.", "Only a few kinds of bond are examined in naming a mode's motion, so it may also stretch others.", "The lines are at their harmonic, transverse frequencies. Stability away from Γ wasn't calculated. Intensities are areas, averaged over directions and for a mole of the formula as it's written. A relative one has the largest as 100, and is null where symmetry forbids the line. Brackets give the direction of the field that is absorbed. Only the main shares of the kinetic energy are given.", "The values leave out spin–orbit coupling.", "The remaining notes are on the crystal's structure and ground state.", "r²SCAN+U can choose the wrong magnetic order, or give one to a crystal that really has none.", "A U can give moments to a compound with one d electron that really has none, as it does the metal SrVO₃, and VO₂, whose ions really pair."], "caution": "Some of these results are doubtful; see the notes after them.", "values": {"infrared_active_lines": 21, "strongest_line_cm-1": 324, "its_intensity_km_per_mol": 1286, "total_intensity_km_per_mol": 9438, "highest_polar_longitudinal_frequency_cm-1": 821, "lines": [{"frequency_cm-1": 58, "symmetry": "Au (∥ b)", "relative_intensity": 3, "raman_active": false, "kinetic_energy": "Ta 81%"}, {"frequency_cm-1": 74, "symmetry": "Bu (⊥ b)", "relative_intensity": 39, "raman_active": false, "kinetic_energy": "Ta 40%, Ti 33%, O 27%"}, {"frequency_cm-1": 113, "symmetry": "Au (∥ b)", "relative_intensity": 33, "raman_active": false, "kinetic_energy": "Ta 39%, Ti 35%, O 26%"}, {"frequency_cm-1": 122, "symmetry": "Bu (⊥ b)", "relative_intensity": 20, "raman_active": false, "kinetic_energy": "Ta 57%, Ti 32%"}, {"frequency_cm-1": 140, "symmetry": "Ag", "relative_intensity": null, "raman_active": true, "kinetic_energy": "O 100%"}, {"frequency_cm-1": 165, "symmetry": "Au (∥ b)", "relative_intensity": 3, "raman_active": false, "kinetic_energy": "Ta 51%, Ti 36%"}, {"frequency_cm-1": 202, "symmetry": "Bu (⊥ b)", "relative_intensity": 73, "raman_active": false, "kinetic_energy": "O 79%, Ti 16%"}, {"frequency_cm-1": 216, "symmetry": "Au (∥ b)", "relative_intensity": 47, "raman_active": false, "kinetic_energy": "O 77%, Ti 22%"}, {"frequency_cm-1": 254, "symmetry": "Bu (⊥ b)", "relative_intensity": 22, "raman_active": false, "kinetic_energy": "O 79%, Ti 17%"}, {"frequency_cm-1": 255, "symmetry": "Au (∥ b)", "relative_intensity": 40, "raman_active": false, "kinetic_energy": "O 66%, Ti 31%"}, {"frequency_cm-1": 288, "symmetry": "Bu (⊥ b)", "relative_intensity": 74, "raman_active": false, "kinetic_energy": "Ta 35%, O 34%, Ti 32%"}, {"frequency_cm-1": 289, "symmetry": "Bg", "relative_intensity": null, "raman_active": true, "kinetic_energy": "O 100%"}, {"frequency_cm-1": 300, "symmetry": "Ag", "relative_intensity": null, "raman_active": true, "kinetic_energy": "O 100%"}, {"frequency_cm-1": 310, "symmetry": "Au (∥ b)", "relative_intensity": 2, "raman_active": false, "kinetic_energy": "Ti 55%, Ta 26%, O 19%"}, {"frequency_cm-1": 324, "symmetry": "Bu (⊥ b)", "relative_intensity": 100, "raman_active": false, "kinetic_energy": "Ti 60%, O 36%", "motion": "stretches Ti–O"}, {"frequency_cm-1": 336, "symmetry": "Au (∥ b)", "relative_intensity": 2, "raman_active": false, "kinetic_energy": "Ti 59%, Ta 25%, O 16%"}, {"frequency_cm-1": 364, "symmetry": "Bu (⊥ b)", "relative_intensity": 12, "raman_active": false, "kinetic_energy": "Ti 61%, O 22%, Ta 18%", "motion": "stretches Ti–O"}, {"frequency_cm-1": 418, "symmetry": "Bg", "relative_intensity": null, "raman_active": true, "kinetic_energy": "O 100%"}, {"frequency_cm-1": 421, "symmetry": "Ag", "relative_intensity": null, "raman_active": true, "kinetic_energy": "O 100%", "motion": "stretches Ti–O"}, {"frequency_cm-1": 424, "symmetry": "Au (∥ b)", "relative_intensity": 5, "raman_active": false, "kinetic_energy": "O 90%", "motion": "stretches Ti–O"}, {"frequency_cm-1": 425, "symmetry": "Bu (⊥ b)", "relative_intensity": 15, "raman_active": false, "kinetic_energy": "O 80%", "motion": "stretches Ti–O"}, {"frequency_cm-1": 444, "symmetry": "Bg", "relative_intensity": null, "raman_active": true, "kinetic_energy": "O 100%", "motion": "stretches Ti–O"}, {"frequency_cm-1": 445, "symmetry": "Au (∥ b)", "relative_intensity": 13, "raman_active": false, "kinetic_energy": "O 81%", "motion": "stretches Ti–O"}, {"frequency_cm-1": 505, "symmetry": "Bu (⊥ b)", "relative_intensity": 98, "raman_active": false, "kinetic_energy": "O 89%", "motion": "stretches Ta–O"}, {"frequency_cm-1": 507, "symmetry": "Au (∥ b)", "relative_intensity": 86, "raman_active": false, "kinetic_energy": "O 86%", "motion": "stretches Ta–O"}, {"frequency_cm-1": 511, "symmetry": "Ag", "relative_intensity": null, "raman_active": true, "kinetic_energy": "O 100%", "motion": "stretches Ti–O"}, {"frequency_cm-1": 532, "symmetry": "Bg", "relative_intensity": null, "raman_active": true, "kinetic_energy": "O 100%", "motion": "stretches Ti–O and Ta–O"}, {"frequency_cm-1": 556, "symmetry": "Au (∥ b)", "relative_intensity": 20, "raman_active": false, "kinetic_energy": "O 99%", "motion": "stretches Ta–O"}, {"frequency_cm-1": 556, "symmetry": "Bu (⊥ b)", "relative_intensity": 26, "raman_active": false, "kinetic_energy": "O 98%", "motion": "stretches Ta–O"}, {"frequency_cm-1": 636, "symmetry": "Ag", "relative_intensity": null, "raman_active": true, "kinetic_energy": "O 100%", "motion": "stretches Ta–O"}, {"frequency_cm-1": 660, "symmetry": "Bg", "relative_intensity": null, "raman_active": true, "kinetic_energy": "O 100%", "motion": "stretches Ti–O and Ta–O"}, {"frequency_cm-1": 712, "symmetry": "Ag", "relative_intensity": null, "raman_active": true, "kinetic_energy": "O 100%", "motion": "stretches Ta–O"}, {"frequency_cm-1": 863, "symmetry": "Bg", "relative_intensity": null, "raman_active": true, "kinetic_energy": "O 100%", "motion": "stretches Ta–O"}]}, "structure": {"cell": {"a": 5.619, "b": 4.714, "c": 5.643, "beta": 113.39}, "sites": [["Ti", "2a", 0, 0, 0], ["Ta", "2d", 0.5, 0, 0.5], ["O", "4e", 0.1637, 0.1968, 0.366], ["O", "4e", 0.3587, 0.7078, 0.6668]], "relaxed_in": "r²SCAN+U (U = 1.4 eV on Ti)", "starting_structure": "a calculated one from the Alexandria database"}, "ground_state": {"method": "r²SCAN+U", "program": "dft", "energy_above_hull_meV_per_atom": 0, "magnetic_order": "antiferromagnetic"}, "notes_on_the_results": {"notes": ["The second strongest line, at 505 cm⁻¹, is 98% as strong as the strongest, so a small error could make them change places.", "The Born charges, as means over directions and each element's atoms, are 3.94 for Ti, 7.62 for Ta and −2.89 for O. A line's dipole needn't follow from the mean Born charges, since their principal values run from 2.46 to 5.69 for Ti and from −4.80 to −1.30 for O."]}, "run_times": {"this_property": ["r²SCAN+U finite-difference Γ-point phonons with their ground state (24 atoms, 105 k-points, spin-polarised): 27 min on 16 vCPUs (Intel Xeon).", "r²SCAN+U single point with Berry-phase polarisation, 19 runs (24 atoms, 224 k-points, spin-polarised): 37 s to 4.0 min each on 16 vCPUs, summing to 38 min.", "HSE06 single point (24 atoms, 36 k-points, spin-polarised): 6.7 min on 16 vCPUs (Intel Xeon).", "HSE06 DFPT permittivity and Born charges with their ground state (24 atoms, 36 k-points, further k-points of its own for the field's response, spin-polarised): 6.0 min on 32 vCPUs (AMD EPYC).", "Together these used 22 vCPU-hours."]}}